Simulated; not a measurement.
{"material": "P6₃/mmc Tc(10-10) on I4/mmm Gd₂BiO₂(101)", "family": "joints between two conductors", "design": {"substrate": "Gd2BiO2", "film": "Tc", "fit": 1}, "method": "One abrupt interface between two stoichiometric slabs in vacuum, at 0 K, with the film strained to the substrate. Indices are on the axes of each space group's standard setting. Each crystal was relaxed beforehand in r²SCAN+rVV10 in VASP. The learned potential PET-MAD ranked its faces and endings, and with D3 chose the arrangement, and but for magnetic metals and some other magnets set the film's thinning and inner displacements and each slab's far face, which DFT holds as they are. r²SCAN+rVV10 in our DFT code (PAW, 480 eV, dipole correction) relaxed up to 6 Å on each side of the interface, and the same atoms of each slab alone, for up to three pairs of endings. The values are those of the pair with the highest work of separation less the cost of its two cuts, which is the potential's less what the bare slabs gain in DFT.", "check_against_measurements": {"summary": "The works were compared with published values for 30 pairs. The 6 pairs of solid elements, whose values rest on estimated surface energies, were 0.27 J/m² off (root mean square), but the 24 of a metal on a carbide, nitride or boride, mostly measured as liquid drops and then raised by 28% (the median by which the solid metals' calculated surface energies exceed their liquids' measured surface tensions), were 1.3 J/m² too high on average, and their differences hardly beat predicting none (1.15 against 1.26 J/m²). The work functions of 41 faces, nearly all of elements, were 0.31 eV off, and 0.11 eV too low on average. Works between other compounds, and the distance, are unchecked. About a fifth of the library was added after this comparison: most of its magnets, ordered alloys and semimetals, every crystal of over 24 atoms, and those with Pr, Nd or a noble gas.", "properties": {"work of separation": {"bar": "missed, with an error in a change of 1.18 J/m², against a bar of 0.45 and 1.44 for predicting no change", "least_change_taken_as_resolved": "1.45 J/m²"}, "contact potential": {"bar": "missed, with an error in a change of 0.41 eV, against a bar of 0.30 and 0.82 for predicting no change", "least_change_taken_as_resolved": "0.45 eV"}}}, "known_limit": "Where our DFT code holds a lanthanide's 4f shell in the core, it uses pslibrary's PAW files with an added f projector. That projector was set by agreement with VASP, so a repeat in VASP isn't wholly independent.", "warnings": ["The 4f electrons of Gd are held in the core, as for a trivalent atom, by pslibrary's PAW files with an added f projector that was set by agreement with VASP.", "Nothing tests how far the two crystals would react in time, or whether this interface could be grown. Other faces, endings or oxygen contents can give very different values."], "substrate": {"formula": "Gd2BiO2", "space_group": "I4/mmm", "lattice_lengths_A": [3.882, 3.882, 13.511], "face": "(101)", "cells_in_the_ending": 1, "outer_planes_before_relaxing": "Bi, O at 0.9 Å, Gd at 1.2 Å, Gd at 2.5 Å", "on_the_relaxed_bare_face": "each element's outermost atom lies at a depth of 0.0 Å for Bi, 0.2 Å for O and 0.4 Å for Gd", "bare_work_function_eV": 3.65}, "film": {"formula": "Tc", "space_group": "P6_3/mmc", "lattice_lengths_A": [2.733, 2.733, 4.377], "face": "(10-10)", "cells_in_the_ending": 1, "outer_planes_before_relaxing": "Tc, Tc at 0.8 Å, Tc at 2.4 Å", "note": "The lattice lengths are the unstrained crystal's, and the bare levels the strained film's.", "bare_work_function_eV": 4.62}, "fit": "7 cells of Tc(10-10) on 3 of Gd₂BiO₂(101), with [1-21-1] along [1-3-1], in 81.9 Å² and 130 atoms; the film is strained by −0.4% and −1.8% in the plane and +1.4% along its normal", "values": {"work_of_separation_J_per_m2": 1.93, "shortest_distance_across_A": 2.06, "contact_potential_eV": 0.97}, "standard_errors": {}, "definitions": {"work_of_separation_J_per_m2": "The energy to part the interface into two relaxed slabs, with the film still strained.", "shortest_distance_across_A": "The shortest distance between an atom of the substrate and one of the film.", "contact_potential_eV": "The film's work function less the substrate's, on the bare faces that join."}, "search": ["the learned potential PET-MAD, with D3's dispersion, relaxed 30 placings of 3 pairs of endings, and has a work of separation of 2.11 J/m² for this one", "Gd₂BiO₂ ends, before relaxing and in one cell of its face, in Bi, O at 0.9 Å, Gd at 1.2 Å, Gd at 2.5 Å", "Tc ends, before relaxing and in one cell of its face, in Tc, Tc at 0.8 Å, Tc at 2.4 Å", "the potential has no spin, and was given Y in place of Gd"], "other_endings": ["in the same DFT with Gd₂BiO₂ ending in Gd, O at 0.3 Å, Bi at 1.2 Å, O at 2.2 Å, which ranks 0.16 J/m² behind: contact potential +2.12 eV and work of separation 1.89 J/m², with a bare work function of 2.50 eV for Gd₂BiO₂ and Tc–O nearest across (its joined cell's furthest atom, of Bi, moved 1.69 Å; less sure, for a rearranged joined cell)", "in the same DFT with Gd₂BiO₂ ending in O, Gd at 0.3 Å, Gd at 1.6 Å, O at 1.9 Å, which ranks 0.33 J/m² behind: contact potential +2.47 eV and work of separation 1.60 J/m², with a bare work function of 2.15 eV for Gd₂BiO₂ and Tc–O nearest across (its joined cell's furthest atom, of Gd, moved 0.70 Å)"], "bonding": "shortest distance across 2.06 Å (Tc–O, the film's atom first); contacts within 1.17 times their covalent radii and 0.7 Å of both atoms' shortest: Tc–O 2.4 per nm² at 2.06–2.38 Å, Tc–Bi 12.2 per nm² at 2.64–3.25 Å, Tc–Gd 4.9 per nm² at 3.01–3.55 Å", "structure": {"cell_A": [[-5.823, -7.029, 0.0], [5.823, -7.029, 0.0], [0.0, 0.0, 40.32]], "symbols": "O Gd Gd O Bi O Gd Gd O Bi O Gd Gd O Bi O Gd Gd O Bi O Gd Gd O Bi O Gd Gd O Bi O Gd Gd O Bi O Gd Gd O Bi O Gd Gd O Bi O Gd Gd O Bi O Gd Gd O Bi O Gd Gd O Bi Tc Tc Tc Tc Tc Tc Tc Tc Tc Tc Tc Tc Tc Tc Tc Tc Tc Tc Tc Tc Tc Tc Tc Tc Tc Tc Tc Tc Tc Tc Tc Tc Tc Tc Tc Tc Tc Tc Tc Tc Tc Tc Tc Tc Tc Tc Tc Tc Tc Tc Tc Tc Tc Tc Tc Tc Tc Tc Tc Tc Tc Tc Tc Tc Tc Tc Tc Tc Tc Tc", "substrate_atoms": 60, "positions_from_the_learned_potential_A": [[-1.94, -6.4, 7.34], [-0.0, -5.47, 7.79], [-0.0, -0.98, 8.96], [3.88, -6.99, 9.24], [-1.96, -3.66, 9.85], [-0.0, -0.49, 11.08], [-0.0, -6.47, 11.48], [0.0, -2.19, 12.59], [3.88, -8.13, 12.9], [-1.94, -4.88, 13.83], [-0.0, -1.64, 14.77], [3.88, -7.58, 15.08], [-0.02, -3.23, 16.35], [3.87, -9.19, 16.61], [-1.82, -5.91, 17.62], [-0.08, -2.62, 18.53], [3.82, -8.61, 18.77], [-0.06, -3.98, 20.33], [-2.05, -2.96, 20.57], [-1.78, -7.19, 20.6], [1.94, -6.4, 7.34], [3.88, -5.47, 7.79], [-1.94, -8.01, 8.96], [-3.89, -6.99, 9.24], [1.93, -3.66, 9.85], [-1.94, -7.52, 11.08], [3.88, -6.47, 11.48], [-1.94, -9.22, 12.59], [-3.88, -8.13, 12.9], [1.94, -4.88, 13.83], [-1.94, -8.67, 14.77], [-3.88, -7.58, 15.08], [-1.95, -10.3, 16.27], [-3.89, -9.23, 16.61], [1.82, -5.96, 17.65], [-1.9, -9.77, 18.42], [-3.89, -8.7, 18.74], [-1.99, -11.23, 20.04], [1.94, -3.21, 20.22], [1.91, -6.94, 20.96], [-0.0, -13.43, 7.34], [-3.89, -5.47, 7.79], [1.94, -8.01, 8.96], [-0.0, -6.99, 9.24], [-0.02, -10.69, 9.85], [1.94, -7.52, 11.08], [-3.89, -6.47, 11.48], [1.94, -9.22, 12.59], [-0.0, -8.13, 12.9], [-0.0, -11.91, 13.83], [1.94, -8.67, 14.77], [-0.0, -7.58, 15.08], [1.97, -10.3, 16.28], [0.02, -9.26, 16.56], [0.02, -12.93, 17.39], [1.99, -9.83, 18.47], [0.07, -8.8, 18.71], [2.07, -11.29, 20.18], [0.07, -10.29, 20.42], [-0.01, -13.72, 20.63], [1.67, -2.59, 32.98], [1.26, -5.1, 32.26], [0.43, -3.09, 30.73], [0.01, -5.6, 29.89], [1.68, -2.59, 28.29], [1.26, -5.1, 27.51], [0.44, -3.05, 25.9], [0.04, -5.64, 25.14], [1.71, -2.54, 23.54], [1.28, -5.08, 22.91], [0.01, -12.63, 32.98], [-0.4, -1.08, 32.26], [4.59, -6.1, 30.73], [4.17, -8.61, 29.89], [0.01, -12.63, 28.29], [-0.41, -1.08, 27.48], [4.61, -6.1, 25.86], [4.14, -8.63, 25.07], [0.0, -12.59, 23.46], [-0.36, -1.18, 22.84], [-1.66, -8.62, 32.98], [-2.07, -11.12, 32.26], [-2.9, -9.11, 30.73], [2.51, -4.6, 29.89], [-1.65, -8.61, 28.29], [-2.05, -11.12, 27.5], [-2.88, -9.09, 25.88], [2.52, -4.61, 25.17], [-1.65, -8.57, 23.5], [-2.09, -11.12, 22.99], [-3.32, -4.6, 32.98], [-3.73, -7.11, 32.26], [1.26, -12.13, 30.73], [-4.98, -7.61, 29.89], [-3.31, -4.6, 28.29], [-3.73, -7.11, 27.48], [1.26, -12.12, 25.87], [-4.98, -7.58, 25.04], [-3.37, -4.52, 23.5], [-3.73, -7.06, 22.6], [0.84, -7.61, 32.98], [0.43, -10.12, 32.26], [-0.4, -8.11, 30.73], [-0.82, -10.62, 29.89], [0.84, -7.61, 28.29], [0.44, -10.11, 27.48], [-0.4, -8.11, 25.89], [-0.77, -10.6, 25.09], [0.87, -7.71, 23.53], [0.32, -10.06, 22.45], [-0.83, -3.6, 32.98], [-1.23, -6.1, 32.26], [-2.07, -4.09, 30.73], [-2.48, -6.61, 29.89], [-0.82, -3.59, 28.29], [-1.25, -6.11, 27.5], [-2.07, -4.11, 25.9], [-2.5, -6.58, 25.04], [-0.78, -3.59, 23.59], [-1.25, -5.93, 22.86], [3.33, -6.61, 32.98], [2.93, -9.12, 32.26], [2.09, -7.11, 30.73], [1.67, -9.62, 29.89], [3.34, -6.6, 28.29], [2.92, -9.12, 27.48], [2.11, -7.12, 25.87], [1.68, -9.61, 25.02], [3.37, -6.68, 23.53], [3.03, -9.19, 22.49]], "relaxed_positions_A": [[-1.94, -6.4, 7.34], [-0.0, -5.47, 7.79], [-0.0, -0.98, 8.96], [3.88, -6.99, 9.24], [-1.96, -3.66, 9.85], [-0.0, -0.49, 11.08], [-0.0, -6.47, 11.48], [0.0, -2.19, 12.59], [3.88, -8.13, 12.9], [-1.94, -4.88, 13.83], [0.0, -1.64, 14.77], [3.88, -7.58, 15.08], [-0.02, -3.29, 16.33], [3.87, -9.21, 16.63], [-1.92, -5.94, 17.64], [-0.07, -2.68, 18.54], [3.84, -8.61, 18.8], [-0.06, -4.1, 20.27], [-2.03, -2.98, 20.62], [-1.83, -7.21, 20.7], [1.94, -6.4, 7.34], [3.88, -5.47, 7.79], [-1.94, -8.01, 8.96], [-3.89, -6.99, 9.24], [1.93, -3.66, 9.85], [-1.94, -7.52, 11.08], [3.88, -6.47, 11.48], [-1.94, -9.22, 12.59], [-3.88, -8.13, 12.9], [1.94, -4.88, 13.83], [-1.94, -8.67, 14.77], [-3.88, -7.58, 15.08], [-1.94, -10.35, 16.26], [-3.89, -9.26, 16.61], [1.88, -5.95, 17.62], [-1.89, -9.79, 18.43], [-3.88, -8.72, 18.76], [-1.96, -11.3, 20.0], [1.96, -3.29, 20.29], [1.9, -6.99, 21.05], [-0.0, -13.43, 7.34], [-3.89, -5.47, 7.79], [1.94, -8.01, 8.96], [-0.0, -6.99, 9.24], [-0.02, -10.69, 9.85], [1.94, -7.52, 11.08], [-3.89, -6.47, 11.48], [1.94, -9.22, 12.59], [0.0, -8.13, 12.9], [0.0, -11.91, 13.83], [1.94, -8.67, 14.77], [0.0, -7.58, 15.08], [1.97, -10.34, 16.29], [0.02, -9.26, 16.58], [0.04, -12.96, 17.48], [1.97, -9.81, 18.51], [0.06, -8.73, 18.73], [2.05, -11.29, 20.19], [0.07, -10.25, 20.55], [-0.02, -13.74, 20.79], [1.66, -2.6, 33.06], [1.25, -5.11, 32.34], [0.42, -3.1, 30.81], [-0.0, -5.61, 29.97], [1.66, -2.59, 28.37], [1.24, -5.1, 27.58], [0.41, -3.07, 25.98], [0.03, -5.63, 25.23], [1.67, -2.58, 23.65], [1.27, -5.1, 22.95], [-0.01, -12.64, 33.06], [-0.42, -1.09, 32.34], [4.58, -6.11, 30.81], [4.16, -8.62, 29.97], [0.0, -12.64, 28.37], [-0.42, -1.08, 27.55], [4.58, -6.12, 25.97], [4.11, -8.62, 25.16], [-0.01, -12.6, 23.57], [-0.37, -1.25, 22.94], [-1.67, -8.62, 33.06], [-2.08, -11.13, 32.34], [-2.91, -9.12, 30.81], [2.49, -4.6, 29.97], [-1.66, -8.62, 28.37], [-2.07, -11.13, 27.57], [-2.91, -9.12, 25.99], [2.5, -4.62, 25.24], [-1.69, -8.61, 23.63], [-2.09, -11.13, 23.01], [-3.33, -4.61, 33.06], [-3.74, -7.11, 32.34], [1.25, -12.13, 30.81], [-4.99, -7.62, 29.97], [-3.33, -4.6, 28.37], [-3.75, -7.12, 27.55], [1.24, -12.14, 25.97], [-5.01, -7.61, 25.13], [-3.35, -4.57, 23.63], [-3.75, -7.07, 22.74], [0.82, -7.62, 33.06], [0.42, -10.13, 32.34], [-0.42, -8.12, 30.81], [-0.83, -10.63, 29.97], [0.83, -7.61, 28.37], [0.43, -10.12, 27.57], [-0.42, -8.13, 25.98], [-0.8, -10.62, 25.16], [0.81, -7.69, 23.65], [0.25, -10.02, 22.59], [-0.84, -3.6, 33.06], [-1.25, -6.11, 32.34], [-2.08, -4.1, 30.81], [-2.5, -6.61, 29.97], [-0.83, -3.6, 28.37], [-1.26, -6.11, 27.58], [-2.09, -4.12, 25.98], [-2.51, -6.6, 25.15], [-0.8, -3.62, 23.71], [-1.28, -5.96, 22.96], [3.32, -6.61, 33.06], [2.91, -9.12, 32.34], [2.08, -7.11, 30.81], [1.66, -9.62, 29.97], [3.33, -6.61, 28.37], [2.91, -9.13, 27.55], [2.09, -7.12, 25.96], [1.65, -9.61, 25.11], [3.35, -6.64, 23.65], [2.98, -9.22, 22.7]], "largest_force_eV_per_A": 0.03}, "run_times": ["structure search with the learned potential PET-MAD and D3 (130 atoms): 152 s on 16 vCPUs (Intel Xeon).", "r²SCAN+rVV10 relaxation of a slab in our DFT code, 6 runs (60 to 130 atoms): 197 to 3,036 s each on 16 vCPUs (AMD EPYC, Intel Xeon).", "r²SCAN+rVV10 single point of a slab in our DFT code, 6 runs (60 to 130 atoms): 172 to 2,708 s each on 16 vCPUs (AMD EPYC, Intel Xeon).", "r²SCAN+rVV10 relaxation of a slab in our DFT code (70 atoms): 57 s on 16 vCPUs (AMD EPYC).", "r²SCAN+rVV10 single point of a slab in our DFT code (70 atoms): 117 s on 16 vCPUs (AMD EPYC)."]}